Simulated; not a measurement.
{"formula": "Rb3V2Cl9", "space_group": "P6_3/mmc", "property": "refractive index and optical absorption", "method": {"name": "r²SCAN+U+rVV10 by independent particles, moved to HSE06's gap, without excitons, local fields, phonons or spin–orbit coupling", "program": "dft", "known_error": "We have no test on magnets, and in our tests on 54 other crystals with direct gaps over 1.2 eV, it missed the refractive index measured below the gap by 3% on average."}, "notes": ["HSE06 can hold up moments and open a false gap in a compound that is really a metal, as many with one d electron or a mixed valence are.", "The onsets share the error of HSE06's gap. In our tests on 44 magnetic insulators of 3d metals, HSE06 missed the measured gap, mostly an edge of absorption, by 0.7 eV on average, and was usually too wide.", "Coordinates of k are in the reciprocal axes of the conventional cell.", "The remaining notes are on the crystal's structure and ground state.", "In our tests on five chlorides and bromides, the gap in r²SCAN with a U was up to 1.5 eV too narrow.", "r²SCAN+U+rVV10 can choose the wrong magnetic order, or give one to a crystal that really has none."], "caution": "Some of these results are doubtful; see the notes after them.", "structure": {"cell": {"a": 6.968, "c": 17.472}, "sites": [["Rb", "2b", 0, 0, 0.25], ["Rb", "4f", "1/3", "2/3", 0.0755], ["V", "4f", "1/3", "2/3", 0.6564], ["Cl", "6h", 0.51, 0.02, 0.25], ["Cl", "12k", 0.1705, 0.341, 0.5883]], "relaxed_in": "r²SCAN+U+rVV10 (U = 1 eV on V)", "starting_structure": "a guess, made by putting other elements into another crystal's structure, and relaxing or resizing it with learned potentials"}, "values": {"refractive_index_at_long_wavelengths": 1.78, "electronic_permittivity": 3.16, "refractive_index_at_589_nm": 1.82, "refractive_index_at_589_nm_by_polarisation": {"across c": 1.82, "along c": 1.83}, "birefringence_at_long_wavelengths": 0.002, "birefringence_at_589_nm": 0.002, "abbe_number": null, "onset_of_direct_absorption_at_1_per_μm_eV": 2.66, "onset_above_band_gap_eV": 0.31, "onset_of_direct_absorption_at_10_per_μm_eV": 4.16, "direct_absorption_at_589_nm_per_μm": 0, "efficiency_of_an_ideal_solar_cell_0.5_μm_thick_by_direct_absorption_percent": 6.5}, "ground_state": {"method": "r²SCAN+U+rVV10", "program": "dft", "energy_above_hull_meV_per_atom": 0, "magnetic_order": "ferromagnetic", "kind_of_order_is_decided_in_this_method": false}, "notes_on_the_results": {"notes": ["Every transition is moved up by 1.35 eV, which makes the least direct gap 2.57 eV, as in HSE06. The band gap in HSE06 is 2.34 eV, and without phonons nothing is absorbed between the two.", "The transition across r²SCAN+U+rVV10's least direct gap, at a point near k = (0.29, 0, 0), is forbidden or nearly so: its Kane energy 2|p|²/m is under 0.01 eV. No transition at that point up to 3.0 eV higher has a mean Kane energy of 1 eV.", "Some polarisation reaches 1 per μm at 2.64 eV, and at 2.77 eV all of them do, a spread of 0.13 eV. By axis, it is first reached at 2.64 eV across c and 2.77 eV along c. In between, the strongest absorption falls back to 1.0 per μm, at 2.74 eV.", "Up to 10 eV, the mean ε₂, smoothed by 0.1 eV, has peaks of 0.26 at 2.9 eV, 0.93 at 4.2 eV, 2.3 at 6.1 eV and 3.5 at 7.1 eV.", "The mean index rises by 0.0652 from 656 to 486 nm, for an Abbe number of 12.6, which doesn't count, since the crystal absorbs at or near those wavelengths.", "Sunlight (AM1.5G) offers 8.3 mA/cm² above the band gap of 2.34 eV, of which a film 500 nm thick on a mirror, with no reflection at its front, absorbs 3.5 by direct transitions. With only the radiative loss of a perfect absorber with that gap, a film's efficiency would be 6.5%. That is as uncertain as the absorption near the edge.", "The shift exceeds the gap that it corrects, so the strength of the absorption near the edge is uncertain. Where that absorption is strong, the index is uncertain too, even at long wavelengths. In a magnet one shift for all transitions is crude, and those within an ion's own shell, which colour many such crystals, are missing.", "The remaining notes are on the crystal's structure and ground state.", "The magnetic order is undecided, since the lowest states are too close to rank with confidence.", "The gap depends on the order: in r²SCAN+U+rVV10 and on the same k-points, another state, with opposed spins and no net moment, has a gap that is 0.20 eV wider."]}, "run_times": {"this_property": ["HSE06 single point with band energies (28 atoms, 18 k-points, bands at 3 k-points, spin-polarised): 66 s on 32 vCPUs (Intel Xeon).", "r²SCAN+U+rVV10 single point with independent-particle optics (28 atoms, 108 k-points, 272 bands, k·p interpolation between the k-points, spin-polarised): 2.7 min on 16 vCPUs (Intel Xeon).", "r²SCAN+U+rVV10 single point with independent-particle optics (28 atoms, 108 k-points, 1 k-point for the optics, 62 empty bands, spin-polarised): 60 s on 16 vCPUs (Intel Xeon).", "Together these used 95 vCPU-minutes."]}}